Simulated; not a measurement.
{"formula": "K2MoCl6", "space_group": "C2/m", "property": "refractive index and optical absorption", "method": {"name": "r²SCAN+U+rVV10 by independent particles, moved to HSE06's gap, without excitons, local fields, phonons or spin–orbit coupling", "program": "dft", "known_error": "We have no test on magnets, and in our tests on 54 other crystals with direct gaps over 1.2 eV, it missed the refractive index measured below the gap by 3% on average."}, "notes": ["Those differ slightly, which adds to the error of any difference between the runs, and can by itself fail a check.", "In a magnet one shift for all transitions is crude, and those within an ion's own shell, which colour many such crystals, are missing.", "The onsets share the error of HSE06's gap. In our one test on a magnet of a 4d or 5d metal HSE06's gap was about 2 eV wider than the measured one, and in 44 magnetic insulators of 3d metals it missed by 0.7 eV on average.", "The remaining notes are on the crystal's structure and ground state.", "A real form can lie above another if it is made at high pressure or temperature. DFT can also misrank two forms, as r²SCAN puts rutile above anatase, and hcp Co above bcc.", "r²SCAN+U+rVV10 can choose the wrong magnetic order, or give one to a crystal that really has none.", "With a U, an order of the d orbitals can distort a crystal far more than it really does."], "caution": "Some of these results are doubtful; see the notes after them.", "values": {"refractive_index_at_long_wavelengths": 1.94, "electronic_permittivity": 3.77, "refractive_index_at_589_nm": 2.07, "refractive_index_at_589_nm_by_polarisation": {"at 44° from c": 2.0, "at 44° from b": 2.06, "nearly perpendicular to the bc plane": 2.16}, "birefringence_at_long_wavelengths": 0.07, "birefringence_at_589_nm": 0.152, "abbe_number": null, "onset_of_direct_absorption_at_1_per_μm_eV": 1.67, "onset_above_band_gap_eV": 0.22, "onset_of_direct_absorption_at_10_per_μm_eV": 2.52, "direct_absorption_at_589_nm_per_μm": 0.0054, "efficiency_of_an_ideal_solar_cell_0.5_μm_thick_by_direct_absorption_percent": 14.5}, "structure": {"cell": {"a": 11.759, "b": 6.939, "c": 7.168, "beta": 126.97}, "sites": [["K", "4i", 0.2475, 0, 0.7406], ["Mo", "2a", 0, 0, 0], ["Cl", "4i", 0.2496, 0, 0.2985], ["Cl", "8j", 0.0284, 0.2428, 0.7917]], "relaxed_in": "r²SCAN+U+rVV10 (U = 2.7 eV on Mo)", "starting_structure": "a measured one from the Crystallography Open Database"}, "ground_state": {"method": "r²SCAN+U+rVV10", "program": "dft", "energy_above_hull_meV_per_atom": 8, "magnetic_order": "antiferromagnetic"}, "notes_on_the_results": {"notes": ["Every transition is moved up by 0.26 eV, which makes the least direct gap 1.67 eV, as in HSE06. The band gap in HSE06 is 1.45 eV, and without phonons nothing is absorbed between the two.", "The transition across r²SCAN+U+rVV10's least direct gap is forbidden or nearly so: its Kane energy 2|p|²/m is under 0.01 eV. No transition at that point up to 3.0 eV higher has a mean Kane energy of 1 eV.", "Some polarisation reaches 1 per μm at 1.67 eV, but from 1.86 to 2.32 eV none does, and only at 2.40 eV do they all. The first polarisation lies at 40° from a and the last at 44° from c, 63° apart. In between, the strongest absorption falls back to 0.00 per μm, at 2.05 eV.", "Up to 9 eV, the mean ε₂, smoothed, has 6 peaks, of which the lowest in energy and the most prominent are 1.8 at 2.6 eV, 3.6 at 5.4 eV, 3.4 at 6.0 eV and 2.8 at 6.8 eV.", "Light of 589 nm lies above the direct gap, so the index there is the real part of a complex one, which we haven't tested and which can change fast with the wavelength. The mean index rises by 0.3056 from 656 to 486 nm, for an Abbe number of 3.5, which doesn't count, since the crystal absorbs at or near those wavelengths.", "Sunlight (AM1.5G) offers 30.8 mA/cm² above the band gap of 1.45 eV, of which a film 500 nm thick on a mirror, with no reflection at its front, absorbs 13.9 by direct transitions. With only the radiative loss of a perfect absorber with that gap, a film's efficiency would be 14.5%.", "A weaker band lies below the main absorption, and the onset at 1 per μm may be either's.", "The remaining notes are on the crystal's structure and ground state.", "The crystal's relaxation began in space group Fm-3m with 9 atoms in the primitive cell, and didn't keep that symmetry.", "The crystal lies 8 meV per atom above another structure of this formula, one from our own calculations in space group I4/m.", "The gap in r²SCAN+U+rVV10 may be too narrow, but a U on Mo or W can also open a gap in a crystal that is really a metal."]}, "run_times": {"this_property": ["HSE06 single point with band energies (18 atoms, 18 k-points, bands at 8 k-points, spin-polarised): 71 s on 16 vCPUs (AMD EPYC).", "PBEsol+U single point, 2 runs (18 atoms, 8 k-points, spin-polarised): 11 to 14 s each on 4 vCPUs (AMD EPYC).", "PBEsol+U search for the lowest filling of the orbitals (18 atoms, 8 k-points, spin-polarised, light settings): 64 s on 4 vCPUs (AMD EPYC).", "HSE06 single point with band energies (18 atoms, 18 k-points, bands at 8 k-points, spin-polarised): 12 min on 16 vCPUs (AMD EPYC).", "r²SCAN+U+rVV10 single point with independent-particle optics, 2 runs (18 atoms, 96 k-points, spin-polarised): 75 s (1 k-point for the optics, 38 empty bands) and 21 min (95 empty bands) on 16 vCPUs (AMD EPYC).", "Together these used 9.6 vCPU-hours."]}}